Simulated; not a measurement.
{"formula": "MnP3O9", "space_group": "P-1", "property": "relaxed structure and formation energy", "method": {"name": "r²SCAN+U (U = 1.7 eV on Mn)", "program": "dft", "known_error": "On oxides and halides with a U in our tests, it missed measured formation enthalpies by 0.03 eV per atom and volumes by 1% on average. Its competing phases and elements may have used any of our builds. Put on one zero, their energies agreed within 0.13 meV per atom in nine of ten, but about one magnetic run in fifty ended in another state."}, "notes": ["The hull is built from a list of measured and predicted phases of these elements, in the same method. Most of those were relaxed by a learned potential and then loosely by DFT, which in a few left the potential's cell as it was.", "The energies of the metals with a U, and of O₂, F₂ and Cl₂, each have a shift that is fitted to measured formation enthalpies.", "A label such as P1 counts that element's sites, in the structure's order.", "The formation energy is relative to Mn's fitted energy, black P (measured enthalpies usually start from red P or else from white P, which lies higher) and O₂'s fitted energy.", "Its gap is called direct or indirect in the zone of the magnetic cell, which is twice as large as the crystal's primitive cell and folds its bands.", "In our tests on oxides, the gap in r²SCAN with a U missed measured ones by 0.5 eV on average, and was about as often too wide as too narrow.", "r²SCAN+U can choose the wrong magnetic order, or give one to a crystal that really has none."], "caution": "Some of these results are doubtful; see the notes after them.", "values": {"formation_energy_eV_per_atom": -2.295, "energy_above_hull_meV_per_atom": 52, "band_gap_eV": 1.83, "gap_is_direct": false, "least_direct_gap_eV": 1.88, "density_g_per_cm3": 2.99, "volume_Å3_per_atom": 12.47, "magnetic_order": "antiferromagnetic", "kind_of_order_is_decided_in_this_method": true, "net_moment_μB_per_formula_unit": 0.0, "dimensions_of_bonding": 3, "is_polar": false, "nearest_neighbours_Å": {"P–O": 1.45, "Mn–O": 1.87}, "neighbours": {"Mn": "6 O (5 at 1.87 to 2.06 and 1 at 2.43 Å) [MnO₆ octahedron, uneven bonds, angles 79 to 103°]", "P1, P2 and P3": "4 O at 1.45 to 1.62 Å", "O1": "1 P at 1.53 Å and 2 Mn at 2.00 and 2.43 Å", "O2, O4, O6 and O7": "1 P at 1.47 to 1.53 Å and 1 Mn at 1.87 to 2.06 Å (P–O–Mn 132 to 163°)", "O3, O5 and O9": "2 P at 1.56 to 1.62 Å (127 to 140° apart)", "O8": "1 P at 1.45 Å"}, "shortest_distances_of_other_pairs_Å": {"Mn–Mn": 3.43}, "lowest_mixture_of_other_formulas": [{"formula": "Mn2P5O16", "space_group": "P2/c", "share_of_atoms": 0.59, "formation_energy_eV_per_atom": -2.291, "structure_is_from": "the Materials Project"}, {"formula": "MnP4O11", "space_group": "P2_1/c", "share_of_atoms": 0.41, "formation_energy_eV_per_atom": -2.353, "structure_is_from": "the Materials Project"}], "energy_above_that_mixture_meV_per_atom": 21}, "measured": ["Measured on MnP3O9 (Pccn): volume 12.66 Å³/atom (diffraction)."], "structure": {"cell": {"a": 6.936, "b": 7.1, "c": 6.87, "alpha": 85.65, "beta": 89.4, "gamma": 73.91}, "sites": [["Mn", "2i", 0.0867, 0.1371, 0.1551], ["P", "2i", 0.0193, 0.2272, 0.648], ["P", "2i", 0.2388, 0.4483, 0.8732], ["P", "2i", 0.3969, 0.7567, 0.3252], ["O", "2i", 0.0621, 0.0678, 0.8165], ["O", "2i", 0.0832, 0.1677, 0.4516], ["O", "2i", 0.1175, 0.3942, 0.7005], ["O", "2i", 0.1641, 0.6663, 0.8889], ["O", "2i", 0.2117, 0.6597, 0.3486], ["O", "2i", 0.2275, 0.3226, 0.0555], ["O", "2i", 0.3268, 0.9362, 0.1796], ["O", "2i", 0.4902, 0.7671, 0.5106], ["O", "2i", 0.4609, 0.4075, 0.8049]], "relaxed_in": "r²SCAN+U (U = 1.7 eV on Mn)", "before_relaxation": {"source": "a calculated one from the Materials Project", "space_group": "P-1", "cell": {"a": 7.032, "b": 7.216, "c": 7.299, "alpha": 84.03, "beta": 86.08, "gamma": 74.66}, "sites": [["Mn", "2i", 0.067, 0.149, 0.1729], ["P", "2i", 0.0367, 0.2242, 0.6463], ["P", "2i", 0.2463, 0.4383, 0.8649], ["P", "2i", 0.3711, 0.7647, 0.3081], ["O", "2i", 0.0822, 0.0506, 0.7919], ["O", "2i", 0.0822, 0.1899, 0.4492], ["O", "2i", 0.1505, 0.3758, 0.6959], ["O", "2i", 0.1817, 0.6562, 0.8607], ["O", "2i", 0.1894, 0.6599, 0.3192], ["O", "2i", 0.205, 0.3291, 0.0438], ["O", "2i", 0.3057, 0.9486, 0.1747], ["O", "2i", 0.4464, 0.7719, 0.4885], ["O", "2i", 0.476, 0.3855, 0.8199]]}}, "notes_on_the_results": {"notes": ["DFT reaches this structure both by itself and after a learned potential has taken the relaxation's first steps. No distortion of lower symmetry was looked for, except any that an order of spins or orbitals brings, so the crystal may be unstable against one.", "Through its 6 O, Mn shares an edge with 1 Mn, and corners with 6 P. Through its 4 O, P1 shares corners with 3 Mn and 2 P (P–O–P 127 to 140°). Through its 4 O, P2 shares corners with 2 Mn and 2 P (P–O–P 133 to 140°). Through its 4 O, P3 shares corners with 1 Mn and 2 P (P–O–P 127 to 133°).", "The crystal lies 52 meV per atom above another structure of this formula, one from the Materials Project in space group Pccn. That structure has a formation energy of −2.347 eV per atom and 12.9 Å³ per atom, and is listed with 52 atoms in its primitive cell. On its own mesh of k-points, that structure's gap is 1.5 eV in r²SCAN+U (a full calculation may find another magnetic order, and a gap that differs by about 1 eV). The Materials Project or the COD lists a sample in that space group.", "Occupations of the d shells' natural orbitals, out of 1 for each spin, with U = 1.7 eV on Mn: Mn, majority 1.00, 0.99 × 3, 0.40 and minority 0.23, 0.12, 0.08, 0.07, 0.06.", "The electrons with a U may settle in several states, and this is the lowest that a search found in this cell."]}, "run_times": {"relaxation_and_ground_state": ["The learned potential PET-OMat, first guess at the structure, which DFT may not use (26 atoms): 15 s on 4 vCPUs (AMD EPYC).", "r²SCAN+U single point, 37 runs (spin-polarised): from 12 s (26 atoms, 36 k-points, light settings) to 1.9 min (52 atoms, 72 k-points) on 16 vCPUs (Intel Xeon), summing to 17 min.", "r²SCAN+U search for the lowest filling of the orbitals, 2 runs (26 atoms, 8 k-points, spin-polarised, light settings): 77 to 83 s each on 4 vCPUs (Intel Xeon).", "r²SCAN+U search for the lowest filling of the orbitals (52 atoms, 8 k-points, spin-polarised, light settings): 18 s on 16 vCPUs (Intel Xeon).", "r²SCAN+U relaxation, 5 runs (spin-polarised): from 17 s (26 atoms, 3×3×3 k-mesh, 2 steps) to 75 s (52 atoms, 18 k-points, 10 steps) on 16 vCPUs (Intel Xeon), summing to 3.8 min.", "r²SCAN+U single point with band energies, 2 runs (52 atoms, 72 k-points, spin-polarised): 72 s (bands at 29 k-points) and 2.1 min (bands at 97 k-points) on 16 vCPUs (Intel Xeon).", "Together these used 6.6 vCPU-hours."]}}